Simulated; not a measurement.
{"formula": "Sm2Mn3Sb4S12", "space_group": "P-1", "property": "an insulator's band gap by Slater's half-occupation idea, a semilocal stand-in for GW", "method": {"name": "the DFT-1/2 method, starting from the crystal as relaxed in r²SCAN", "program": "VASP 6.6.1; Quantum ESPRESSO 7.5 for the free atoms' tabulated potentials", "run_in": "PBEsol-1/2", "in_general": "Ferreira, Marques and Teles's method (2008) adds to PBEsol the change in an atom's potential on losing half an electron, cut off to give the widest gap. It is self-consistent, without spin–orbit coupling. Against Tran and Blaha's measured gaps (2017), ours average 0.3 eV too wide for 32 semiconductors (at worst 1.0), and too narrow for five wide-gap oxides (0.5), seven wide-gap halides (1.0), and copper(I) oxide and halides (0.9). Quantum ESPRESSO's atomic code gives that change in the potential, and VASP the levels. Our own scripts trim the change, add it to the PAW data, choose the shells and radii, and find the band edges.", "caveats": ["The method is poor for magnets. In our tests the gaps of Fe₂O₃, MnO and NiO lay 0.6, 1.6 and 3.3 eV under the measured ones, Cr₂O₃'s wasn't widened, and CoO's and EuO's stayed closed. Both spins have the same correction here, but Doumont, Tran and Blaha (2019) did little better on the first five with one that depends on the spin. It can also err the other way: ferromagnetic GdN got a least direct gap of 1.9 eV, for a measured optical gap of 0.9 (Trodahl et al., 2007).", "Its base functional and its rule for d shells were kept here partly because the alternatives overshot measured gaps further, and this crystal may have been among those compared.", "Our PAW files hold the 4f electrons of Sm in the core, as those of a trivalent ion, so its 4f moments and levels are left out unless a method treats that shell by name."]}, "notes": ["In plain PBEsol, the valence top's projection on the atoms' orbitals is 48% Mn d and 37% S p. Half an electron was taken from each of Mn 3d and S 3p.", "The method is poor for magnets. In our tests the gaps of Fe₂O₃, MnO and NiO lay 0.6, 1.6 and 3.3 eV under the measured ones, Cr₂O₃'s wasn't widened, and CoO's and EuO's stayed closed. Both spins have the same correction here, but Doumont, Tran and Blaha (2019) did little better on the first five with one that depends on the spin. It can also err the other way: ferromagnetic GdN got a least direct gap of 1.9 eV, for a measured optical gap of 0.9 (Trodahl et al., 2007)."], "caution": "Some of these results are doubtful; see the notes after them.", "structure": {"cell": {"a": 3.877, "b": 10.202, "c": 12.133, "alpha": 93.6, "beta": 98.51, "gamma": 100.7}, "sites": [["Sm", "2i", 0.1135, 0.3455, 0.8622], ["Mn", "1a", 0, 0, 0], ["Mn", "2i", 0.2229, 0.9937, 0.3822], ["Sb", "2i", 0.2829, 0.7349, 0.8201], ["Sb", "2i", 0.493, 0.3351, 0.5523], ["S", "2i", 0.0832, 0.4712, 0.6526], ["S", "2i", 0.1373, 0.0857, 0.1964], ["S", "2i", 0.187, 0.862, 0.544], ["S", "2i", 0.2677, 0.443, 0.1018], ["S", "2i", 0.4174, 0.8187, 0.024], ["S", "2i", 0.478, 0.1967, 0.7123]], "relaxed_in": "r²SCAN", "starting_structure": "a measured one from the Crystallography Open Database"}, "values": {"band_gap_in_PBEsol-1/2_in_eV": 1.85, "excess_of_the_least_direct_gap_over_the_band_gap_in_PBEsol-1/2_in_eV": 0.13}, "notes_on_the_results": {"notes": ["Band gap in PBEsol-1/2, by VASP, on the structure and in the magnetic order that r²SCAN gave: 1.85 eV, indirect. The least direct gap is 1.97 eV. That is in the zone of the magnetic cell, which is twice as large as the crystal's primitive cell and folds its bands.", "The radii were scanned on a coarser k-mesh, where plain PBEsol gives a gap of 0.78 eV. Each shell was scanned with the other kept shells corrected. With Mn 3d's potential cut off at 0.69, 0.81 and 0.95 Å, the gap is 1.77, 1.85 and 1.78 eV, against 1.44 without it, so 0.81 Å was taken. With S 3p's potential cut off at 1.58, 1.84 and 2.16 Å, the gap is 1.73, 1.85 and 1.74 eV, against 0.87 without it, so 1.85 Å was taken, at the peak of a curve through those.", "With the correction, the projection is 42% Mn d, 42% S p and 11% Sb s at the valence top, and 49% Mn d, 21% Sb p and 14% Sm d at the conduction bottom. Both edges have much Mn d in them. The correction lowers all of a shell's orbitals alike, so the method is unreliable for such a gap. The tin and lead chalcogenides that we tested have such a top too, and their gaps came out too wide by about 0.6 eV or more, partly for want of spin–orbit coupling.", "Band gap in r²SCAN itself, by our DFT code in the ground state: 1.19 eV, indirect.", "Moments within atomic spheres in PBEsol-1/2: Mn 4.28 μB (r²SCAN has 4.23)."], "on_the_method": {"caveats": ["With the correction, the projection is 42% Mn d, 42% S p and 11% Sb s at the valence top, and 49% Mn d, 21% Sb p and 14% Sm d at the conduction bottom. Both edges have much Mn d in them. The correction lowers all of a shell's orbitals alike, so the method is unreliable for such a gap. The tin and lead chalcogenides that we tested have such a top too, and their gaps came out too wide by about 0.6 eV or more, partly for want of spin–orbit coupling."]}}, "run_times": {"this_calculation": ["VASP, PBEsol-1/2 ground state and band-edge search, with the coarser runs that choose the correction (42 atoms, 12 k-points, spin-polarised): 8.6 h on 60 vCPUs (Intel Xeon)."]}}